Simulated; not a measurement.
{"formula": "CsBr2", "space_group": "I4/mmm", "property": "electric field gradients and quadrupole couplings", "method": {"name": "r²SCAN+rVV10", "program": "dft", "known_error": "In our tests on 74 crystals, 83 quadrupole couplings of various elements lay typically 10% from the measured ones, and within 25% four times in five, though small ones can be far off."}, "notes": ["The gradients are for atoms at rest. Vzz is the tensor's principal value of largest size. A coupling is the size of eQVzz/h, for the isotope's tabulated quadrupole moment Q (Stone, IAEA, INDC(NDS)-0833, 2021). A site's number counts its element's sites in the structure's order.", "The remaining notes are on the crystal's structure and ground state.", "The gap of a halide in r²SCAN+rVV10 is typically 25 to 35% too narrow, by our tests."], "structure": {"cell": {"a": 4.834, "c": 21.786}, "sites": [["Cs", "4e", 0, 0, 0.1435], ["Br", "4e", 0, 0, 0.3086], ["Br", "4e", 0, 0, 0.4425]], "relaxed_in": "r²SCAN+rVV10", "starting_structure": "a calculated one from the Alexandria database"}, "values": {"sites": {"Cs": {"Vzz_1e21_V_per_m2": 2.72, "asymmetry": 0.0, "isotope": "133Cs", "quadrupole_coupling_size_MHz": 0.226, "highest_NQR_line_MHz": 0.048}, "Br1": {"Vzz_1e21_V_per_m2": 22.5, "asymmetry": 0.0, "Vzz_axis": "along c (towards a neighbouring Br)", "isotope": "79Br", "quadrupole_coupling_size_MHz": 168, "highest_NQR_line_MHz": 83.9}, "Br2": {"Vzz_1e21_V_per_m2": 80.8, "asymmetry": 0.0, "Vzz_axis": "along c (towards a neighbouring Br)", "isotope": "79Br", "quadrupole_coupling_size_MHz": 603, "highest_NQR_line_MHz": 301}}}, "ground_state": {"method": "r²SCAN+rVV10", "program": "dft", "energy_above_hull_meV_per_atom": 30, "magnetic_order": "none"}, "notes_on_the_results": {"notes": ["By Löwdin's projections, Br1's p orbital along the axis of Vzz holds 1.66 electrons, and the two across it 1.84 each on average; Br2's p orbital along the axis of Vzz holds 1.23 electrons, and the two across it 1.92 each on average. These counts move charge from anions to cations, so they compare only between sites with like neighbours, and to about 0.03 electron. In our tests such counts followed large changes of a gradient, but not always those of about 10%.", "The remaining notes are on the crystal's structure and ground state.", "The crystal's relaxation began in space group P-1 with 6 atoms in the primitive cell, and ended within 0.03 Å of the higher symmetry of space group I4/mmm."]}, "run_times": {"this_property": ["r²SCAN+rVV10 single point with electric field gradients (6 atoms, 168 k-points): 10 s on 16 vCPUs (Intel Xeon).", "r²SCAN+rVV10 single point (6 atoms, 168 k-points): 8 s on 16 vCPUs (Intel Xeon).", "Together these used 4.8 vCPU-minutes."]}}